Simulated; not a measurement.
{"formula": "Nb5CrRu4", "space_group": "P4/mmm", "property": "magnetic ground state among collinear orders", "method": {"name": "r²SCAN", "program": "dft", "known_error": "On metals with no moment on V to Ni or in an f shell in our tests, it told rightly whether a magnet has a net moment or is an antiferromagnet in 4 of 7, gave moments to 7 of 18 that have no magnetic order, and made weak magnets' moments several times too large. Its competing phases and elements may have used any of our builds. Put on one zero, their energies agreed within 0.13 meV per atom in nine of ten, but about one magnetic run in fifty ended in another state."}, "notes": ["The moments are spins alone, and a site's is that within a sphere whose radius is about 0.4 of its atom's shortest bond.", "A label such as Ru1 counts that element's sites, in the structure's order.", "r²SCAN puts the magnetic metals Cr, Fe and Co too low in energy beside many of their compounds, so one that has been made can seem unstable, most of all where that element is among its competing phases."], "caution": "Some of these results are doubtful; see the notes after them.", "structure": {"cell": {"a": 3.097, "c": 16.285}, "sites": [["Nb", "1a", 0, 0, 0], ["Nb", "2g", 0, 0, 0.2055], ["Nb", "2g", 0, 0, 0.4081], ["Cr", "1d", 0.5, 0.5, 0.5], ["Ru", "2h", 0.5, 0.5, 0.1137], ["Ru", "2h", 0.5, 0.5, 0.3056]], "relaxed_in": "r²SCAN", "starting_structure": "a calculated one from the Alexandria database"}, "values": {"magnetic_order": "ferromagnetic", "kind_of_order_is_decided_in_this_method": false, "net_moment_μB_per_formula_unit": 0.53, "magnetisation_T": 0.039, "site_moments_μB": {"Ru1": 0.22}, "spin_polarisation_at_fermi_level_percent": -13, "list_of_orders": [{"order": "spins opposed in none of the Ru1–Ru1 pairs at 3.10 Å and all at 12.58 Å", "energy_meV_per_magnetic_atom": -0.1}, {"order": "parallel spins", "energy_meV_per_magnetic_atom": 0}, {"order": "spins opposed in all of the Ru1–Ru1 pairs at 3.10 Å and none at 12.58 Å", "energy_meV_per_magnetic_atom": 5.4}, {"order": "no moments", "energy_meV_per_magnetic_atom": 7.0}]}, "ground_state": {"method": "r²SCAN", "program": "dft", "energy_above_hull_meV_per_atom": 66}, "notes_on_the_results": {"notes": ["By their coarse meshes of k-points, the list's energies can be several meV off.", "The polarisation is averaged over about 0.1 eV, and is negative since it favours the minority spin.", "The magnetic order is undecided, since the lowest states are too close to rank with confidence. One of them has opposed spins and no net moment, and the values are for another. DFT often gives a metal weak moments that the real one lacks, so this one's may not be real.", "No state is clearly lower than this one, of those found from 17 collinear starts. The list's distances and energies, per magnetic atom, are from rougher runs with fewer k-points, on the structure relaxed from parallel spins. With the full k-points, and relaxed only where that promised a gain, the best other state lies 0.2 meV per magnetic atom lower. That is so slight that parallel spins are shown by convention. The atoms that count as magnetic here are half of the Ru."]}}